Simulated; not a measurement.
{"formula": "CsGaSnTe3", "space_group": "Cmcm", "property": "plasma frequency and Fermi velocity", "method": {"name": "r²SCAN+rVV10", "program": "The DFT code and BoltzTraP2 26.3.1", "known_error": "In our tests on 28 metals, its plasma frequencies missed the measured ones by 13% in the median and were mostly too high, most of all in the magnets Fe and FeSn, at 1.7 and 2.6 times the measured."}, "notes": ["BoltzTraP2 interpolated the bands from 4113 irreducible k-points. The sums over the Fermi surface are at 300 K, without spin–orbit coupling. The plasma frequency is Drude's, unscreened. All electrons are taken to have one mean free path λ, which isn't calculated. Correlations that make electrons heavier are left out."], "caution": "Some of these results are doubtful; see the notes after them.", "values": {"plasma_frequency_eV": 1.13, "rms_fermi_velocity_1e5_m_per_s": 5.78, "resistivity_times_mean_free_path_1e-16_ohm_m2": 241, "lowest_plasma_frequency_eV": 0.32, "highest_plasma_frequency_eV": 1.81, "resistivity_times_mean_free_path_along_best_axis_1e-16_ohm_m2": 100, "resistivity_times_mean_free_path_along_worst_axis_1e-16_ohm_m2": null}, "structure": {"cell": {"a": 4.457, "b": 16.678, "c": 11.849}, "sites": [["Cs", "4c", 0, 0.2616, 0.25], ["Ga", "4c", 0, 0.5475, 0.25], ["Sn", "4a", 0, 0, 0], ["Te", "4c", 0, 0.9499, 0.25], ["Te", "8f", 0, 0.3729, 0.5608]], "relaxed_in": "r²SCAN+rVV10", "starting_structure": "a calculated one from the Open Quantum Materials Database"}, "ground_state": {"method": "r²SCAN+rVV10", "program": "dft", "energy_above_hull_meV_per_atom": 30, "magnetic_order": "none"}, "notes_on_the_results": {"notes": ["The plasma frequency is 1.81 eV along c, 0.69 along a and 0.32 along b, with a root mean square of 1.13. On their own k-mesh, these sums have 0.054 states per eV and atom at the Fermi level.", "The resistivity times λ is 100 × 10⁻¹⁶ Ω m² along c, 542 along a and 1600 along b, with a harmonic mean of 241. A product of over 999 isn't given as a value, since it is only rough, and the k-mesh's noise can make it far too low.", "In this method it has few carriers, whose number rests on a slight overlap of the bands, so these figures are only rough."]}, "run_times": {"this_property": ["r²SCAN+rVV10 single point with band energies, 13 runs (12 atoms, 120 k-points): from 16 s (bands at 48 k-points) to 2.4 min (bands at 1,512 k-points) on 16 vCPUs (Intel Xeon), summing to 13 min.", "BoltzTraP2, band interpolation and Boltzmann transport, 5 runs (12 atoms, 3 bands): from 2 s (48 irreducible k-points) to 14 s (1,512 irreducible k-points) on 4 vCPUs (AMD EPYC), summing to 23 s.", "BoltzTraP2, band interpolation and Boltzmann transport (12 atoms, 3 bands, 4,113 irreducible k-points): 49 s on 32 vCPUs (AMD EPYC).", "Together these used 4.0 vCPU-hours."]}}